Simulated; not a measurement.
{"formula": "RbCaFe2Br8", "space_group": "P-1", "property": "effective masses", "method": {"name": "r²SCAN+U+rVV10 without spin–orbit coupling or phonons, as the bare bands' conductivity masses, averaged over each edge's carriers at 300 K", "program": "The DFT code and BoltzTraP2 26.3.1"}, "notes": ["A carrier's mass is the harmonic mean over directions.", "The distance to the next band is the least at one k-point, among the states within 0.1 eV of the edge.", "The moments are held in their order, which a real crystal may have lost at 300 K. Another order, even of nearly the same energy, can halve or double a heavy mass.", "Values are capped at 50 mₑ. A heavier mass is only rough, and the interpolation's noise can make it far too light.", "These masses can depend strongly on the U, and with the same U two codes differed by a quarter in one of our tests. Real carriers in such a crystal may hop as small polarons, which are left out.", "The remaining notes are on the crystal's structure and ground state.", "In our tests on five chlorides and bromides, the gap in r²SCAN with a U was up to 1.5 eV too narrow.", "r²SCAN+U+rVV10 can choose the wrong magnetic order, or give one to a crystal that really has none.", "With a U, an order of the d orbitals can distort a crystal far more than it really does."], "caution": "Some of these results are doubtful; see the notes after them.", "structure": {"cell": {"a": 6.742, "b": 11.831, "c": 11.839, "alpha": 119.27, "beta": 90.18, "gamma": 106.04}, "sites": [["Rb", "2i", 0.2319, 0.4901, 0.2889], ["Ca", "1a", 0, 0, 0], ["Ca", "1f", 0.5, 0, 0.5], ["Fe", "2i", 0.1282, 0.2548, 0.7953], ["Fe", "2i", 0.3795, 0.7481, 0.7116], ["Br", "2i", 0.2356, 0.1709, 0.2564], ["Br", "2i", 0.2431, 0.4914, 0.9129], ["Br", "2i", 0.2434, 0.8208, 0.238], ["Br", "2i", 0.2438, 0.8208, 0.5709], ["Br", "2i", 0.2468, 0.1817, 0.5898], ["Br", "2i", 0.2486, 0.8233, 0.922], ["Br", "2i", 0.253, 0.5015, 0.59], ["Br", "2i", 0.274, 0.1798, 0.9184]], "relaxed_in": "r²SCAN+U+rVV10 (U = 2.5 eV on Fe)", "starting_structure": "a calculated one from the Alexandria database"}, "values": {"electron_mass_mₑ": 50, "electron_masses_by_direction_mₑ": {"at 16° from the normal to the ab plane": 26, "at 22° from [110]": "over 50", "at 19° from [1−10]": "over 50"}, "electron_density_of_states_mass_mₑ": 15, "effective_density_of_conduction_states_at_300_K_per_cm3": 1.4e+21, "distance_to_the_next_conduction_band_of_its_spin_eV": 0.0, "hole_mass_mₑ": 33, "hole_masses_by_direction_mₑ": {"at 12° from b": 14, "at 16° from the normal to the ab plane": 49, "normal to the bc plane": "over 50"}, "hole_density_of_states_mass_mₑ": 8.3, "effective_density_of_valence_states_at_300_K_per_cm3": 6e+20, "distance_to_the_next_valence_band_of_its_spin_eV": 0.03}, "ground_state": {"method": "r²SCAN+U+rVV10", "program": "dft", "energy_above_hull_meV_per_atom": 55, "magnetic_order": "antiferromagnetic", "kind_of_order_is_decided_in_this_method": false}, "notes_on_the_results": {"notes": ["Electrons: 26.4 mₑ at 16° from the normal to the ab plane, 78 at 22° from [110] and 110 at 19° from [1−10], with a harmonic mean of 49.9. Their density-of-states mass, with all bands and valleys, is 14.7 mₑ. At the edge's own wavevector, the next band of its spin lies 0.04 eV higher. Among the states within 0.1 eV of the edge, that vertical distance falls to zero.", "Holes: 14.4 mₑ at 12° from b, 49.2 at 16° from the normal to the ab plane and 1600 normal to the bc plane, with a harmonic mean of 33.2. Their density-of-states mass, with all bands and valleys, is 8.34 mₑ. At the edge's own wavevector, the next band of its spin lies 0.11 eV lower. Among the states within 0.1 eV of the edge, that vertical distance falls to about 0.03 eV.", "The gap of these bands, 0.86 eV, is well under HSE06's, 1.47, but HSE06 can overstate the gaps of such compounds, so either may be the nearer.", "The magnetic cell is twice as large as the crystal's primitive cell. That folds the bands, so the next band can be the same one, brought from another wavevector.", "The interpolation failed our checks on a uniform k-mesh of 48 points, so these masses are from one of 100, with any finer points near the band edges.", "The remaining notes are on the crystal's structure and ground state.", "The crystal's relaxation began in space group P-3 with 12 atoms in the primitive cell, and didn't keep that symmetry.", "The magnetic order is undecided, since the lowest states are too close to rank with confidence.", "Against the structure on which the magnetic orders were first compared, the lowest one's relaxation strains the crystal by up to 1.4% and shifts atoms by up to 0.53 Å."], "on_the_method": {"known_error": "We have no test on magnets or on bands as narrow as its electrons' and holes', whose masses depend strongly on the functional and the U, and whose real carriers often hop as small polarons."}}, "run_times": {"this_property": ["r²SCAN+U+rVV10 single point with band energies, 13 runs (48 atoms, 48 k-points, spin-polarised): from 3.4 min (bands at 26 k-points) to 19 min (bands at 160 k-points) on 16 vCPUs, summing to 1.9 h.", "BoltzTraP2, band interpolation and Boltzmann transport, 2 runs (48 atoms, 24 bands): 3 s (73 irreducible k-points) and 5 s (313 irreducible k-points) on 4 vCPUs (AMD EPYC).", "Together these used 31 vCPU-hours."]}}